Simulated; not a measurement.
{"formula": "MgZr6Zn", "space_group": "P4/mmm", "property": "electric field gradients and quadrupole couplings", "method": {"name": "r²SCAN", "program": "dft", "known_error": "In our tests on 74 crystals, 83 quadrupole couplings of various elements lay typically 10% from the measured ones, and within 25% four times in five, though small ones can be far off."}, "notes": ["The gradients are for atoms at rest. Vzz is the tensor's principal value of largest size. A coupling is the size of eQVzz/h, for the isotope's tabulated quadrupole moment Q (Stone, IAEA, INDC(NDS)-0833, 2021). A site's number counts its element's sites in the structure's order."], "caution": "Some of these results are doubtful; see the notes after them.", "values": {"sites": {"Mg": {"Vzz_1e21_V_per_m2": -0.04}, "Zr1": {"Vzz_1e21_V_per_m2": 2.11, "asymmetry": 0.0, "isotope": "91Zr", "quadrupole_coupling_size_MHz": 8.98, "highest_NQR_line_MHz": 2.69}, "Zr2": {"Vzz_1e21_V_per_m2": 4.24, "asymmetry": 0.0, "isotope": "91Zr", "quadrupole_coupling_size_MHz": 18.0, "highest_NQR_line_MHz": 5.41}, "Zr3": {"Vzz_1e21_V_per_m2": 3.44, "asymmetry": 0.01, "isotope": "91Zr", "quadrupole_coupling_size_MHz": 14.6, "highest_NQR_line_MHz": 4.39}, "Zn": {"Vzz_1e21_V_per_m2": -0.11, "asymmetry": 0.0, "Vzz_axis": "along c", "isotope": "67Zn", "quadrupole_coupling_size_MHz": 0.313, "highest_NQR_line_MHz": 0.094}}}, "structure": {"cell": {"a": 4.412, "c": 8.827}, "sites": [["Mg", "1a", 0, 0, 0], ["Zr", "1c", 0.5, 0.5, 0], ["Zr", "1d", 0.5, 0.5, 0.5], ["Zr", "4i", 0, 0.5, 0.2579], ["Zn", "1b", 0, 0, 0.5]], "relaxed_in": "r²SCAN", "starting_structure": "a calculated one from the Alexandria database"}, "ground_state": {"method": "r²SCAN", "program": "dft", "energy_above_hull_meV_per_atom": 53, "magnetic_order": "none"}, "notes_on_the_results": {"notes": ["At Mg, Zr1, Zr2 and Zr3, a coarser mesh of k-points may change the gradient by up to a quarter, or by 0.04 × 10²¹ V/m² where it is small.", "At Mg the asymmetry comes out as 0.00, and 25Mg's coupling and highest NQR line as 0.186 and 0.056 MHz. Only Vzz is given as a value, and it shows only that the gradient is near zero, since in a metal so small a one may be mostly the k-mesh's noise."]}, "run_times": {"this_property": ["r²SCAN single point with electric field gradients (8 atoms, 2,366 k-points): 13 s on 16 vCPUs (AMD EPYC).", "r²SCAN single point with electric field gradients (8 atoms, 1,000 k-points): 20 s on 4 vCPUs (AMD EPYC).", "Together these used 4.8 vCPU-minutes."]}}